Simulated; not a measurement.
{"formula": "Bi2Cu2O2SeS", "space_group": "P4mm", "property": "vacancy", "of": {"defect": "O vacancy", "charge": 0}, "method": {"name": "r²SCAN supercell, relaxed in a fixed cell", "program": "dft", "known_error": "In 25 pure metals the vacancy's energy was 0.3 eV from the measured one on average and up to 1.1 eV off, and O's in twelve oxides 0.8 eV and up to 1.9; no alloy or metallic compound was checked, and of magnetic compounds only two oxides, whose O vacancies were 0.3 and 0.9 eV too high."}, "notes": ["It is in a supercell of 64 atoms that repeats every 11.0 Å.", "In the compound the chemical potential of O is at most its element's, and wherever it is lower, the vacancy costs less by as much.", "Only the neutral defect was calculated, though in a crystal with a gap a charged one may cost less.", "The values leave out spin–orbit coupling.", "The remaining notes are on the crystal's structure and ground state.", "The ground state's two gaps alone don't show whether spin–orbit coupling has inverted the bands.", "r²SCAN puts Cu's and Ag's filled d levels too high, so such a compound's gap is typically 0.6 to 1.1 eV too narrow, and can close.", "With spin–orbit coupling a gap in r²SCAN is usually too narrow, unless the bands are inverted, so it needn't be nearer the real one than the gap without."], "values": {"formation_energy_with_its_atom_put_in_its_element_eV": 3.67, "the_same_with_no_atom_moved_eV": 3.75, "element_as": "O₂ molecules", "change_of_net_moment_muB": 0.0}, "structure": {"cell": {"a": 3.891, "c": 8.831}, "sites": [["Bi", "1a", 0, 0, 0], ["Bi", "1b", 0.5, 0.5, 0.2859], ["Cu", "2c", 0.5, 0, 0.6604], ["O", "2c", 0.5, 0, 0.1394], ["Se", "1a", 0, 0, 0.4735], ["S", "1b", 0.5, 0.5, 0.8097]], "relaxed_in": "r²SCAN", "starting_structure": "a calculated one from the Open Quantum Materials Database"}, "ground_state": {"method": "r²SCAN", "program": "dft", "energy_above_hull_meV_per_atom": 0, "magnetic_order": "none"}, "notes_on_the_results": {"notes": ["Relaxing moves the nearest atoms: 4 Bi by between 0.20 Å inwards and 0.12 Å outwards; 4 O by 0.01 Å outwards. The only distance that shortens by 0.4 Å or more, to under 3.6 Å, is Bi–Bi, from 3.89 to 3.47 Å.", "The crystal's gap in r²SCAN is 0.69 eV, and the vacancy leaves no level deep in it, and no free electrons or holes. Its filled levels lie in the valence band or near it, so any electrons that it frees lie that low, which doesn't rule out a deep donor.", "A learned potential (PET-OMat) gave DFT its first guess. It also pushed the atoms around this vacancy to look for other minima, and the lowest that it reached in that way led DFT to the same energy as another starting structure."]}, "run_times": {"this_property": ["The learned potential PET-OMat, relaxations of a supercell with a vacancy (63 atoms, 1 defect position): 38 s on 16 vCPUs (Intel Xeon).", "r²SCAN relaxation in a fixed cell, 3 runs (2×2×2 k-mesh): from 35 s to 65 s (both of those: 63 atoms, 8 steps) on 16 vCPUs (AMD EPYC), summing to 2.3 min.", "r²SCAN single point, 5 runs (63 atoms): from 30 s (2×2×2 k-mesh, spin-polarised) to 1.8 min (75 k-points) on 16 vCPUs, summing to 4.9 min.", "r²SCAN single point, 2 runs: 18 s (8 atoms, 600 k-points) and 45 s (63 atoms, 2×2×2 k-mesh) on 4 vCPUs.", "r²SCAN single point (8 atoms, 64 k-points): 8 s on 4 vCPUs (AMD EPYC).", "Together these used 2.2 vCPU-hours.", "Its runs, timed or not, include those on the perfect crystal, but not any shared ones behind its element's energy."]}}